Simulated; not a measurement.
{"material": "amorphous SiO₂/largely crystalline HfO₂ with an oxide layer of B", "family": "dipole layers between amorphous silica and largely crystalline hafnia", "design": {"dopant": "B", "codopant": null, "share": 50}, "added_cations_1e14_per_cm2": {"B": 7.26}, "method": "Learned potentials made this structure. NEP89 quenched the two films, and PET-MAD relaxed them, and then, with every mass set to 25 u, melted the middle of the stack at 5000 K, held it at 3200 K for 4.5 ps, cooled it to 1400 K in 9 ps and then to 100 K, and relaxed it. r²SCAN at 500 eV (PAW, Γ point, dipole correction) then relaxed it for up to 12 steps, towards 0.12 eV/Å. Atoms tagged 0 stayed where the potentials put them, and those tagged 2 moved as one body. A threshold shift is the vacuum step of a blank, which is the same stack with a layer of HfO₂, less this stack's.", "check_against_measurements": "This method missed its check: for six elements, differences between mean shifts were 0.32 V off, where 0.25 was allowed and predicting no change gives 0.44. That supports a large change's direction, and not its size. The other quantities are unchecked. No measured shift was compared for B.", "limits": "There is no silicon channel, gate metal or fixed charge, and the layer was put at the interface by hand. The potentials have no explicit long-range electrostatics. PET-MAD's energies favour large dipoles more than r²SCAN's do, so it probably exaggerates differences between layers. The slab's free faces can set its gap.", "note": "This is one small glass. Its step scatters by about 0.8 V from glass to glass, so only the mean of many is a prediction. A state's shares are as the DFT code divides it among the atoms, and another division would give other shares.", "caution": "Some of these results are doubtful; see the notes after them.", "zero_of_the_shifts": "The blank only adds HfO₂ to HfO₂, which should shift nothing, yet its vacuum step lies 0.26 ± 0.05 V from that of the stack with no layer, for an unknown cause. So the zero of these shifts is unsure by about that much, and those from the blank were mostly more negative than the measured ones. This layer's mean shift is negative from the blank and positive from the stack with no layer, so the calculation doesn't show which way it moves a threshold.", "threshold_shift_of_all_cells_V": {"mean": -0.07, "standard_error": 0.08, "cells": 127, "mean_from_the_stack_with_no_layer": 0.189}, "r2SCAN": {"vacuum_step_hafnia_less_silica_eV": -0.481, "slab_gap_eV": 4.401, "highest_filled_state_shares": {"Si": 0.0, "O": 0.95, "Hf": 0.05, "B": 0.0}, "lowest_empty_state_shares": {"Si": 0.0, "O": 0.39, "Hf": 0.61, "B": 0.0}, "threshold_shift_V": -1.047, "largest_force_left_eV_per_angstrom": 0.093, "dopants": {"B": {"effective_coordination_number": 2.84, "oxygen_bond_angstrom": 1.352, "share_of_its_oxygens_on_Si": 0.32, "share_of_its_oxygens_on_Hf": 0.53}}, "Si_O_Si_bridges": 44, "oxygens_on_one_Si": 8, "O_O_bonds": 0}, "structure_from_the_learned_potentials": {"cell_angstrom": [10.5, 10.5, 29.0], "elements": "Si O O O O O O O O O Si O Si O O Si Si Si O O O O Si O O O O O Si O O Si O O O Si Si O O O O O O O O Si O Si O O Si Si Si O Si Si Si Si O O Si O O Si O O O Si O O Si O O O Hf Hf Hf O O Hf Hf O O O O Hf O O O Hf O O Hf O O O Hf O O Hf Hf Hf O Hf O O O O Hf O Hf O O O Hf Hf O O O O Hf O Hf O Hf O O O O Hf O O O O O O O Hf O O O O Hf Hf O O O B O O B B B O B O O O O B B B O O", "tags": "10111111100010110000100100100100111111000100100010111111100011001100011121121111111122221112121212122121122122222111212221212212122211211121122211111111111111111111", "positions_angstrom": [[6.429, 4.29, 11.617], [1.604, 3.578, 8.806], [9.02, 1.585, 9.855], [10.165, 3.77, 10.597], [6.74, 5.814, 12.026], [8.137, 9.65, 9.948], [7.352, 0.315, 12.206], [5.175, 4.519, 10.617], [5.605, 9.558, 10.738], [5.848, 6.997, 9.169], [1.526, 3.075, 7.273], [8.261, 9.441, 5.542], [8.935, 2.799, 10.912], [1.726, 1.472, 7.208], [0.6, 9.904, 10.684], [0.352, 9.518, 12.26], [8.939, 3.014, 6.188], [4.393, 4.19, 7.215], [9.164, 0.213, 7.665], [5.529, 4.785, 6.157], [4.188, 1.265, 10.492], [5.599, 0.946, 6.371], [9.341, 0.075, 6.047], [9.894, 0.038, 13.014], [7.541, 5.536, 7.726], [2.897, 3.779, 6.61], [4.01, 2.46, 12.88], [0.413, 10.182, 5.786], [8.28, 0.438, 8.986], [1.609, 9.182, 13.291], [4.138, 5.215, 8.448], [7.196, 8.347, 6.174], [1.793, 5.132, 10.934], [7.464, 8.214, 12.008], [2.422, 6.898, 12.693], [8.552, 0.928, 13.122], [1.591, 9.096, 9.651], [6.278, 3.462, 13.008], [1.435, 9.415, 8.025], [3.192, 10.084, 6.137], [8.231, 4.339, 5.485], [8.978, 2.342, 12.461], [5.116, 2.912, 7.911], [6.744, 0.899, 8.7], [8.304, 6.694, 10.004], [7.1, 5.345, 6.167], [7.702, 2.66, 7.212], [7.386, 6.855, 8.67], [3.045, 9.437, 10.255], [7.171, 6.848, 5.486], [1.246, 3.76, 10.352], [4.807, 5.861, 9.743], [3.221, 1.75, 11.698], [7.563, 3.618, 10.696], [4.397, 10.242, 9.951], [7.986, 6.74, 11.61], [7.131, 9.565, 11.222], [1.708, 10.411, 6.769], [7.702, 8.119, 7.704], [9.097, 1.572, 5.396], [4.962, 3.186, 13.92], [4.247, 4.624, 14.221], [4.488, 10.1, 8.366], [6.295, 1.896, 7.509], [1.417, 7.53, 10.069], [1.973, 2.588, 11.168], [5.653, 8.899, 6.192], [4.717, 10.113, 6.757], [10.487, 3.394, 6.699], [5.785, 10.107, 16.01], [2.316, 6.622, 11.098], [3.833, 6.767, 10.614], [4.652, 6.024, 23.603], [3.35, 6.32, 19.179], [6.944, 1.399, 16.2], [6.09, 9.527, 22.077], [10.016, 2.379, 17.375], [7.436, 5.494, 15.503], [3.463, 1.043, 17.947], [7.469, 0.682, 19.417], [2.144, 4.368, 19.454], [3.999, 9.483, 13.556], [6.903, 2.605, 19.944], [6.199, 5.875, 19.99], [2.21, 6.026, 23.552], [0.84, 2.526, 22.072], [9.902, 9.526, 23.603], [4.976, 0.777, 21.786], [1.434, 2.522, 20.009], [5.103, 8.652, 14.941], [0.902, 9.466, 19.974], [10.224, 7.776, 21.789], [4.877, 9.712, 18.087], [4.977, 7.775, 21.79], [4.21, 4.93, 16.57], [10.226, 4.277, 21.787], [3.571, 2.859, 17.121], [2.21, 2.527, 23.545], [8.67, 6.29, 19.305], [8.756, 4.275, 23.18], [6.093, 2.526, 22.082], [5.047, 5.817, 18.38], [9.902, 6.026, 23.603], [7.515, 7.836, 19.479], [3.768, 8.572, 16.526], [4.976, 4.275, 21.789], [2.252, 0.774, 21.59], [2.562, 7.305, 15.032], [0.841, 6.027, 22.077], [2.21, 9.53, 23.55], [3.504, 4.274, 23.178], [7.461, 2.529, 23.559], [7.504, 4.272, 21.596], [6.006, 0.933, 18.037], [1.961, 0.606, 19.344], [7.901, 4.43, 19.534], [7.504, 0.781, 21.596], [1.701, 7.7, 17.324], [7.503, 7.776, 21.595], [4.651, 9.525, 23.601], [3.504, 0.774, 23.175], [2.605, 2.331, 15.26], [6.09, 6.025, 22.079], [3.286, 9.324, 19.209], [3.505, 7.774, 23.179], [7.46, 9.529, 23.55], [6.065, 9.645, 19.884], [2.254, 4.278, 21.591], [8.448, 1.15, 17.595], [8.755, 7.775, 23.179], [9.904, 2.525, 23.6], [10.224, 0.775, 21.785], [10.155, 8.066, 12.197], [9.136, 6.087, 12.578], [4.651, 2.523, 23.604], [4.065, 3.86, 18.834], [0.111, 2.591, 15.348], [1.882, 7.771, 19.36], [7.461, 6.027, 23.552], [8.542, 9.448, 19.248], [9.509, 3.559, 18.826], [2.253, 7.776, 21.595], [0.841, 9.526, 22.075], [8.756, 0.776, 23.18], [7.973, 3.283, 16.249], [0.651, 0.928, 17.932], [7.018, 7.826, 14.791], [10.104, 6.947, 12.975], [1.761, 3.559, 17.583], [6.829, 4.751, 17.7], [1.357, 2.473, 15.246], [2.785, 9.881, 13.119], [7.423, 4.495, 16.466], [5.261, 6.504, 15.218], [4.504, 5.336, 15.329], [8.005, 0.961, 14.616], [2.526, 0.515, 12.437], [0.456, 6.721, 14.014], [0.982, 5.987, 19.938], [1.782, 7.072, 13.9], [2.57, 7.854, 16.326], [6.714, 6.59, 15.163], [5.288, 2.51, 15.395], [5.881, 7.736, 18.073]]}, "structure_after_r2SCAN": {"cell_angstrom": [10.5, 10.5, 29.0], "elements": "Si O O O O O O O O O Si O Si O O Si Si Si O O O O Si O O O O O Si O O Si O O O Si Si O O O O O O O O Si O Si O O Si Si Si O Si Si Si Si O O Si O O Si O O O Si O O Si O O O Hf Hf Hf O O Hf Hf O O O O Hf O O O Hf O O Hf O O O Hf O O Hf Hf Hf O Hf O O O O Hf O Hf O O O Hf Hf O O O O Hf O Hf O Hf O O O O Hf O O O O O O O Hf O O O O Hf Hf O O O B O O B B B O B O O O O B B B O O", "tags": "10111111100010110000100100100100111111000100100010111111100011001100011121121111111122221112121212122121122122222111212221212212122211211121122211111111111111111111", "positions_angstrom": [[6.409, 4.345, 11.575], [1.604, 3.578, 8.806], [9.006, 1.625, 9.811], [10.117, 3.842, 10.527], [6.689, 5.885, 11.936], [8.119, 9.675, 9.968], [7.255, 0.39, 12.185], [5.12, 4.541, 10.618], [5.556, 9.582, 10.723], [5.848, 6.997, 9.169], [1.526, 3.075, 7.273], [8.261, 9.441, 5.542], [8.903, 2.853, 10.847], [1.726, 1.472, 7.208], [0.519, 9.976, 10.626], [0.238, 9.574, 12.189], [8.939, 3.014, 6.188], [4.393, 4.19, 7.215], [9.164, 0.213, 7.665], [5.529, 4.785, 6.157], [4.138, 1.309, 10.494], [5.599, 0.946, 6.371], [9.341, 0.075, 6.047], [9.762, 0.047, 12.975], [7.541, 5.536, 7.726], [2.897, 3.779, 6.61], [3.987, 2.606, 12.82], [0.413, 10.182, 5.786], [8.28, 0.438, 8.986], [1.532, 9.265, 13.17], [4.138, 5.215, 8.448], [7.196, 8.347, 6.174], [1.734, 5.216, 10.88], [7.416, 8.268, 11.996], [2.364, 6.967, 12.654], [8.469, 1.012, 13.086], [1.547, 9.151, 9.648], [6.266, 3.553, 12.98], [1.435, 9.415, 8.025], [3.192, 10.084, 6.137], [8.231, 4.339, 5.485], [8.951, 2.388, 12.387], [5.116, 2.912, 7.911], [6.744, 0.899, 8.7], [8.32, 6.734, 9.991], [7.1, 5.345, 6.167], [7.702, 2.66, 7.212], [7.386, 6.855, 8.67], [2.984, 9.52, 10.273], [7.171, 6.848, 5.486], [1.202, 3.836, 10.326], [4.783, 5.886, 9.74], [3.174, 1.857, 11.684], [7.528, 3.67, 10.638], [4.353, 10.288, 9.949], [7.953, 6.806, 11.587], [7.076, 9.618, 11.217], [1.708, 10.411, 6.769], [7.702, 8.119, 7.704], [9.097, 1.572, 5.396], [4.887, 3.423, 13.833], [4.258, 4.917, 13.999], [4.488, 10.1, 8.366], [6.295, 1.896, 7.509], [1.384, 7.592, 10.051], [1.932, 2.696, 11.162], [5.653, 8.899, 6.192], [4.717, 10.113, 6.757], [10.487, 3.394, 6.699], [5.61, 10.483, 15.858], [2.286, 6.688, 11.069], [3.803, 6.814, 10.577], [4.411, 6.436, 23.403], [3.103, 6.726, 18.934], [6.819, 1.729, 16.088], [5.85, 9.939, 21.876], [9.86, 2.816, 17.195], [7.356, 5.843, 15.345], [3.266, 1.428, 17.776], [7.264, 1.08, 19.25], [1.896, 4.775, 19.251], [3.923, 9.613, 13.381], [6.654, 3.008, 19.747], [5.938, 6.276, 19.779], [1.969, 6.438, 23.352], [0.599, 2.938, 21.871], [9.662, 9.937, 23.403], [4.735, 1.188, 21.585], [1.185, 2.926, 19.802], [5.0, 8.964, 14.869], [0.662, 9.882, 19.766], [9.984, 8.188, 21.588], [4.642, 10.127, 17.929], [4.736, 8.187, 21.59], [3.979, 5.285, 16.339], [9.985, 4.688, 21.587], [3.372, 3.246, 16.95], [1.969, 2.938, 23.344], [8.403, 6.678, 19.1], [8.516, 4.686, 22.98], [5.853, 2.937, 21.881], [4.808, 6.222, 18.166], [9.662, 6.437, 23.403], [7.274, 8.231, 19.274], [3.572, 8.946, 16.368], [4.735, 4.686, 21.589], [2.011, 1.185, 21.389], [2.476, 7.509, 14.956], [0.6, 6.438, 21.877], [1.969, 9.941, 23.35], [3.263, 4.685, 22.977], [7.22, 2.94, 23.359], [7.263, 4.683, 21.396], [5.817, 1.323, 17.861], [1.735, 1.005, 19.15], [7.658, 4.816, 19.333], [7.263, 1.193, 21.396], [1.471, 8.111, 17.129], [7.262, 8.187, 21.395], [4.41, 9.936, 23.4], [3.263, 1.186, 22.974], [2.434, 2.828, 15.051], [5.85, 6.436, 21.879], [3.054, 9.718, 19.034], [3.264, 8.186, 22.978], [7.22, 9.941, 23.35], [5.826, 10.041, 19.695], [2.013, 4.689, 21.39], [8.29, 1.568, 17.489], [8.514, 8.187, 22.979], [9.664, 2.936, 23.4], [9.984, 1.187, 21.585], [10.088, 8.102, 12.108], [9.066, 6.148, 12.591], [4.411, 2.935, 23.403], [3.818, 4.262, 18.641], [-0.071, 2.97, 15.146], [1.636, 8.182, 19.165], [7.22, 6.438, 23.352], [8.304, 9.837, 19.083], [9.29, 3.987, 18.634], [2.013, 8.187, 21.394], [0.6, 9.938, 21.875], [8.516, 1.187, 22.979], [7.819, 3.629, 16.074], [0.474, 1.334, 17.706], [6.927, 8.188, 14.744], [10.042, 7.018, 12.939], [1.528, 3.941, 17.381], [6.59, 5.093, 17.483], [1.178, 2.906, 15.034], [2.686, 10.006, 13.024], [7.263, 4.84, 16.292], [5.172, 6.813, 15.064], [4.39, 5.656, 15.121], [7.938, 1.161, 14.572], [2.4, 0.693, 12.462], [0.396, 6.842, 13.977], [0.746, 6.398, 19.738], [1.716, 7.208, 13.843], [2.403, 8.186, 16.186], [6.62, 6.935, 15.043], [5.129, 2.84, 15.345], [5.652, 8.126, 17.848]]}, "notes_on_the_results": {"known_limit": "The melt's height was fixed by an assumed volume for each oxide, mostly near its crystal's, so the added thickness largely repeats that input, and says little about which volumes suit a glass. Also, the blank's own HfO₂ opens about two Si–O–Si bridges a cell, and leaves about four more oxygens on one Si, so a gain in bridges against the blank needn't mean that a layer makes any. "}, "run_times": ["melt and quench of 2 cells with the learned potential PET-MAD, 64 runs (164 atoms): 2,351 to 4,803 s each on 4 vCPUs (AMD EPYC, Intel Xeon).", "r²SCAN relaxation, 128 runs (164 atoms): 96 to 655 s each on 16 vCPUs (AMD EPYC, Intel Xeon).", "HSE06 single point, 4 runs (164 atoms): 414 to 902 s each on 16 vCPUs (AMD EPYC, Intel Xeon)."]}